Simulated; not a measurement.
{"formula": "SrAu2SiSe4", "space_group": "I222", "property": "Bader charges", "method": {"name": "r²SCAN+rVV10, with Bader's analysis of the density", "program": "our DFT code", "known_error": "In our tests on over 100 crystals, our DFT code's and VASP's mean charges of an element differed by 0.01 e in the median, and by about 0.3 e at most, in perchlorates, where our DFT code's match a calculation with all the electrons."}, "notes": ["A Bader charge is not an oxidation state: in a salt it's usually smaller, and in an alloy it also counts how the atoms share the space.", "Our own script averages the atoms' charges, and gives any maximum of the density on a bond between two like atoms of a non-metal or metalloid to those atoms.", "The values leave out spin–orbit coupling."], "caution": "The crystal's structure or ground state is in some doubt; see the notes after the results.", "structure": {"cell": {"a": 6.576, "b": 7.699, "c": 8.185}, "sites": [["Sr", "2a", 0, 0, 0], ["Au", "4h", 0.5, 0.3099, 0], ["Si", "2d", 0, 0.5, 0], ["Se", "8k", 0.1938, 0.3285, 0.1693]], "relaxed_in": "r²SCAN+rVV10", "starting_structure": "a calculated one, made by putting other elements into a structure from the Materials Project or the Crystallography Open Database and relaxing it with the learned potential PET-OMat"}, "values": {"mean_charges_e": {"Sr": 1.58, "Au": -0.04, "Si": 2.13, "Se": -0.91}, "mean_basin_volumes_Å3": {"Sr": 21.1, "Au": 27.0, "Si": 8.7, "Se": 30.9}}, "ground_state": {"method": "r²SCAN+rVV10", "program": "our DFT code", "energy_above_hull_meV_per_atom": 49, "magnetic_order": "none"}, "notes_on_the_results": {"notes": ["The remaining notes are on the crystal's structure and ground state.", "At its size, the gap in r²SCAN+rVV10 is typically 20 to 40% too narrow, by our tests, and can be under half the real one."]}, "run_times": {"this_property": ["Our DFT code, r²SCAN+rVV10 single point with Bader charges (8 atoms, 192 k-points): 32 s on 4 vCPUs (AMD EPYC)."]}}